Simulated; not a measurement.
{"series": "Cu(111) | about 45 O atoms per nm² | another conductor", "what_changes": "that conductor, and with it the match of the lattices", "about": "These values are gathered from the members' own records, and the series may have further members that aren't given here. A pair of members is compared in the methods that have both. The methods disagree on it if two put it in opposite orders, each by more than any stated margin, and it's otherwise too close to tell if one is within that margin. Signs are counted likewise. A percentage is null where the mean size is within the margin. Agreement between methods doesn't show that they're right.", "quantities": [{"quantity": "the specific resistance at 300 K, in fΩ m²", "methods_and_checks": ["Landauer transmission at zero bias between perfect leads, by plane-wave DFT, with every method on one structure. The value is 1/G − (1/G₁ + 1/G₂)/2, where G₁ and G₂ are the ballistic conductances of the two leads alone. A join with foreign atoms is in the lowest form that was found with the conductors' faces free to rearrange, and not as a process would leave it. Leads of one conductor are aligned or twinned, so their clean join has no ordinary grain boundary and little or no resistance, whereas two conductors' has its own. Its values can differ twofold between nearly tied forms, or between repeats. This method missed its lab check. On sharp joins of 27 pairs of elemental metals, the main method differed from the resistances measured in cold, mostly sputtered multilayers by a factor of 1.8 on average, with 16 too high, and several off by over threefold. A magnet counted by a quarter of the sum of its two spins' resistances. Without the 4 pairs that mix most in those samples the mean factor was 1.6. Where two pairs' measurements differ by over 75%, it ordered them rightly 83% of the time. Through a layer of h-BN it was many orders of magnitude under the one measurement, whose transferred sheet may not have been in clean contact. We found no usable measurement for a conducting liner, a residue or a compound's join."], "members": [{"member": "Cu(111)", "note": "It has 45.2 per nm². From the bottom up, the repeat's layers of atoms around the O are 12 Cu / 12 Cu / 6 O / 8 Cu / 5 O / 8 Cu / 5 O / 8 Cu / 4 O / 8 Cu / 4 O / 8 Cu + 6 O (over 1.8 Å) / 12 Cu / 12 Cu, with 2.0, 1.5, 1.3, 1.1, 1.2, 1.2, 1.1, 1.1, 1.1, 1.1, 1.6, 2.2 and 2.1 Å between their mean heights. The plane there that the fewest bonds between the leads' atoms cross has 2% as many as in the lower crystal, counting a bond as fading from 2.6 to 2.91 Å. r²SCAN's resistance is with spin, and with moments of up to 0.6 μB at or near the join. Without spin the same structure has 12.2 fΩ m² (51% less). PBEsol kept moments too, so the value without spin needn't be the truer one. In PBEsol and LDA: some or all of the moments that the run started with faded. In PBEsol: the program warned of changed order. The largest moment between the leads is 0.6 μB in r²SCAN, 0.2 μB in PBEsol and 0.1 μB in LDA. Other forms, in r²SCAN: 20.5 (0.05 J/m² higher) and 30.4 (0.09 J/m² higher).", "r²SCAN": 25.1, "PBEsol": 12.0, "LDA": 11.5}, {"member": "Mo(110)", "note": "It has 45.2 per nm². 11:14 cells of Mo:Cu, with their closest rows 4° apart and strains of up to 1.7%. From the bottom up, the repeat's layers of atoms around the O are 11 Mo / 11 Mo / 11 O / 2 Mo / 9 O + 4 Mo (over 0.9 Å) / 8 O + 5 Mo (over 1.7 Å) / 7 O (over 0.8 Å) / 13 Cu / 14 Cu, with 2.2, 1.3, 1.5, 0.9, 2.4, 1.9, 1.7 and 2.0 Å between their mean heights. One plane there is crossed by no bond of under 3.09 Å between the leads' atoms. r²SCAN's resistance is with spin, and with moments of up to 1.4 μB at or near the join. Without spin the same structure has 11.8 fΩ m² (55% less). PBEsol and LDA kept moments too, so the value without spin needn't be the truer one. In PBEsol and LDA: some or all of the moments that the run started with faded. The largest moment between the leads is 1.4 μB in r²SCAN, 0.8 μB in PBEsol and 0.3 μB in LDA. Other forms, in r²SCAN: 30.4 (0.02 J/m² higher) and 23.8 (0.03 J/m² higher).", "r²SCAN": 26.1, "PBEsol": 14.9, "LDA": 10.7}], "agreement": {"margin": 0.02, "all methods": {"on_each_member's_sign": {"agree": 2, "disagree": 0}, "on_each_pair's_order": {"agree": 0, "disagree": 1}}, "PBEsol against r²SCAN": {"on_each_member's_sign": {"agree": 2, "disagree": 0}, "on_each_pair's_order": {"agree": 1, "disagree": 0}, "mean_difference": -12.2, "mean_absolute_difference_as_percent_of_the_mean_size": 47.5, "mean_absolute_difference_in_changes_between_members_as_percent_of_their_mean_size": 190.0}, "LDA against r²SCAN": {"on_each_member's_sign": {"agree": 2, "disagree": 0}, "on_each_pair's_order": {"agree": 0, "disagree": 1}, "mean_difference": -14.5, "mean_absolute_difference_as_percent_of_the_mean_size": 56.6, "mean_absolute_difference_in_changes_between_members_as_percent_of_their_mean_size": 180.0}}}, {"quantity": "the least work of separation that was found, with the foreign atoms free to take either face, in J/m²", "methods_and_checks": ["Plane-wave DFT, at 0 K, with the other methods as single points. A join with foreign atoms is in the lowest form that was found with the conductors' faces free to rearrange, and not as a process would leave it. Leads of one conductor are aligned or twinned, so their clean join has no ordinary grain boundary and little or no resistance, whereas two conductors' has its own. Its values can differ twofold between nearly tied forms, or between repeats. The work of separation is the least that was found for a cut at the join, with the foreign atoms free to take any place on either face, so a fast crack may need more. The leads' atoms only relax after each such move, though that can rebuild a face. None comes from or goes to the bulk on parting, so the faces keep any vacancies of the join. Works of adhesion missed our lab check, on 12 similar pairs, nearly all with Cu. Clean cells at 0 K differed from the measurements, most of which were made hot, by 99% of their size on average (10 too high)."], "members": [{"member": "Cu(111)", "note": "It has 45.2 per nm². From the bottom up, the repeat's layers of atoms around the O are 12 Cu / 12 Cu / 6 O / 8 Cu / 5 O / 8 Cu / 5 O / 8 Cu / 4 O / 8 Cu / 4 O / 8 Cu + 6 O (over 1.8 Å) / 12 Cu / 12 Cu, with 2.0, 1.5, 1.3, 1.1, 1.2, 1.2, 1.1, 1.1, 1.1, 1.1, 1.6, 2.2 and 2.1 Å between their mean heights. The plane there that the fewest bonds between the leads' atoms cross has 2% as many as in the lower crystal, counting a bond as fading from 2.6 to 2.91 Å. On parting, 4 Cu of the leads moved by over 1 Å (up to 1.6), and the work includes whatever that rebuilding gains.", "r²SCAN": 0.93, "PBEsol": 0.71, "RPBE": 0.34}, {"member": "Mo(110)", "note": "It has 45.2 per nm². 11:14 cells of Mo:Cu, with their closest rows 4° apart and strains of up to 1.7%. From the bottom up, the repeat's layers of atoms around the O are 11 Mo / 11 Mo / 11 O / 2 Mo / 9 O + 4 Mo (over 0.9 Å) / 8 O + 5 Mo (over 1.7 Å) / 7 O (over 0.8 Å) / 13 Cu / 14 Cu, with 2.2, 1.3, 1.5, 0.9, 2.4, 1.9, 1.7 and 2.0 Å between their mean heights. One plane there is crossed by no bond of under 3.09 Å between the leads' atoms. A small or negative work, as in RPBE, is unsure, since these methods have no long-range dispersion and only r²SCAN relaxed the gap.", "r²SCAN": 0.76, "PBEsol": 0.72, "RPBE": 0.05}], "agreement": {"margin": 0.05, "all methods": {"on_each_member's_sign": {"agree": 1, "disagree": 0, "too_close_to_tell": 1}, "on_each_pair's_order": {"agree": 0, "disagree": 0, "too_close_to_tell": 1}}, "PBEsol against r²SCAN": {"on_each_member's_sign": {"agree": 2, "disagree": 0}, "on_each_pair's_order": {"agree": 0, "disagree": 0, "too_close_to_tell": 1}, "mean_difference": -0.13, "mean_absolute_difference_as_percent_of_the_mean_size": 15.4, "mean_absolute_difference_in_changes_between_members_as_percent_of_their_mean_size": 105.9}, "RPBE against r²SCAN": {"on_each_member's_sign": {"agree": 1, "disagree": 0, "too_close_to_tell": 1}, "on_each_pair's_order": {"agree": 1, "disagree": 0}, "mean_difference": -0.65, "mean_absolute_difference_as_percent_of_the_mean_size": 76.9, "mean_absolute_difference_in_changes_between_members_as_percent_of_their_mean_size": 70.6}}}]}